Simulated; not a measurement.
{"formula": "K2Mn3Te4", "space_group": "Ibam", "property": "lattice thermal conductivity", "of": {"temperature_K": 300}, "method": {"name": "the phonons' Boltzmann equation with three-phonon, four-phonon and isotope scattering but none by spins, and wave-like tunnelling between branches, on forces from r²SCAN+rVV10", "program": "The DFT code, phono3py 4.13 and FourPhonon 1.3, with our own scripts for the force constants", "known_error": "In our test of r²SCAN near 300 K on 44 crystals that are bonded in three dimensions, it lay typically 13% above single crystals' measured values and 50% above polycrystals', and one in ten was off by a factor of 2. None of those was a metal or a magnet, or held hydrogen."}, "notes": ["The crystal is taken as perfectly ordered, and any mixing of its elements on one kind of site, as in a solid solution, would usually lower the conductivity, and greatly if their masses differ widely.", "The conductivity is a mean over directions, for the perfect lattice as it is at 0 K, whether or not that survives to this temperature.", "The force constants were fitted to the forces in 78 randomly displaced supercells, with Born charges found by perturbation theory with PBEsol+U, on the crystal as relaxed in that, with a U of 3.9 eV on Mn.", "The forces are those of the antiferromagnetic state that was calculated, at 0 K. Heat that the spins carry is left out, and so is their scattering of phonons. That scattering would lower the lattice's part, above all where the spins are disordered. In our test at 300 K, MnF₂, MnO and MnTe, and NiO and Fe₂O₃ with a U, came out at 0.7 to 1.4 times their measured conductivities, but Cr₂O₃ at 3.4 times.", "The strongest bonds set the cubic forces' share, which says little of a loosely held atom.", "The carriers' medians are weighted by the heat that each mode carries, and that of the free path needn't be the product of the other two. These medians follow whichever modes still carry the heat, so more scattering can raise them.", "Branches are counted from the lowest at each wavevector.", "The phonons' mesh has 450 wavevectors, and a listed mode's share of the heat is that of all its equivalent wavevectors together. The modes nearest Γ also stand for the longer waves that the mesh misses, so their shares, and those of the lowest frequencies, depend on the mesh. The four-phonon rates are sampled at random, so the lifetime and share of a mode that is scattered mostly that way can be far off.", "Tunnelling between branches is in the conductivity, and is left out of the shares of the heat and of the medians.", "An element's sites are numbered in the order in which the structure lists them.", "The heat capacity and the diffusivity too are the vibrations' alone.", "Wavevectors q are in the reciprocal axes of the conventional cell.", "The values leave out spin–orbit coupling.", "The remaining notes are on the crystal's structure and ground state.", "Without a U, the gap in r²SCAN+rVV10 of a compound with moments on an open d shell can be several times too narrow.", "r²SCAN+rVV10 can choose the wrong magnetic order, or give one to a crystal that really has none."], "values": {"conductivity_W_per_m_K": 0.84, "conductivity_by_axis_W_per_m_K": {"a": 0.93, "b": 0.96, "c": 0.61}, "isotopically_pure_conductivity_W_per_m_K": 0.84, "conductivity_in_100_nm_grains_W_per_m_K": 0.67, "conductivity_by_axis_within_one_100_nm_grain_W_per_m_K": {"a": 0.77, "b": 0.77, "c": 0.47}, "frequency_below_which_heat_is_carried_in_100_nm_grains_cm-1": {"50%": 34, "90%": 96}, "percent_of_heat_by_the_lowest_three_branches_in_100_nm_grains": 54, "lattice_thermal_diffusivity_mm2_per_s": 0.65, "isochoric_heat_capacity_MJ_per_m3_K": 1.28, "heat_carriers": {"median_free_path_nm": 13, "median_speed_km_per_s": 1.5, "median_lifetime_ps": 8.7, "percent_of_heat_capacity_that_carries_half_the_heat": 1.2}, "frequency_below_which_heat_is_carried_cm-1": {"50%": 30, "90%": 81}, "percent_of_heat_by_frequency_cm-1": {"0 to 20": 29, "20 to 40": 42, "40 to 60": 14, "60 to 80": 5, "80 to 100": 3, "100 to 120": 1, "120 to 140": 1, "140 to 160": 0, "160 to 180": 1, "over 180": 5}, "percent_of_heat_by_branch": {"1": 12, "2": 27, "3": 25, "4": 8, "5": 4, "6": 2, "7 to 54": 23}, "modes_that_carry_the_most_heat": [{"branch": 2, "at": "q = (0, 1/5, 0)", "equivalent_wavevectors": 2, "frequency_cm-1": 11, "speed_km_per_s": 1.9, "lifetime_ps": 130, "percent_of_heat": 4.0}, {"branch": 3, "at": "q = (0, 0, 1/5)", "equivalent_wavevectors": 2, "frequency_cm-1": 14, "speed_km_per_s": 3.0, "lifetime_ps": 62, "percent_of_heat": 3.6}, {"branch": 2, "at": "q = (1/9, 0, 0)", "equivalent_wavevectors": 2, "frequency_cm-1": 11, "speed_km_per_s": 1.9, "lifetime_ps": 91, "percent_of_heat": 3.1}, {"branch": 3, "at": "q = (1/9, 1/5, 0)", "equivalent_wavevectors": 4, "frequency_cm-1": 25, "speed_km_per_s": 2.9, "lifetime_ps": 23, "percent_of_heat": 2.9}, {"branch": 1, "at": "q = (0, 1/5, 1/5)", "equivalent_wavevectors": 4, "frequency_cm-1": 12, "speed_km_per_s": 1.6, "lifetime_ps": 56, "percent_of_heat": 2.1}, {"branch": 2, "at": "q = (1/9, 1/5, 2/5)", "equivalent_wavevectors": 8, "frequency_cm-1": 21, "speed_km_per_s": 1.6, "lifetime_ps": 38, "percent_of_heat": 2.1}, {"branch": 3, "at": "q = (0, 1/5, 0)", "equivalent_wavevectors": 2, "frequency_cm-1": 16, "speed_km_per_s": 2.9, "lifetime_ps": 29, "percent_of_heat": 2.0}, {"branch": 3, "at": "q = (1/9, 1/5, 1/5)", "equivalent_wavevectors": 8, "frequency_cm-1": 26, "speed_km_per_s": 2.7, "lifetime_ps": 9.7, "percent_of_heat": 1.8}], "heat_capacity_weighted_anharmonic_linewidth_percent_of_frequency": 3.2, "cubic_forces_at_classical_thermal_displacements_percent_of_harmonic": 25, "four_phonon_percent_of_heat_carrying_phonons_scattering": 16, "tunnelling_percent_of_conductivity": 13}, "structure": {"cell": {"a": 6.219, "b": 12.348, "c": 14.727}, "sites": [["K", "8j", 0.2433, 0.3737, 0], ["Mn", "4a", 0, 0, 0.25], ["Mn", "8g", 0, 0.2544, 0.25], ["Te", "16k", 0.2408, 0.1273, 0.1397]], "relaxed_in": "r²SCAN+rVV10", "starting_structure": "a guess, made by putting other elements into another crystal's structure, and relaxing or resizing it with learned potentials"}, "ground_state": {"method": "r²SCAN+rVV10", "program": "dft", "energy_above_hull_meV_per_atom": 0, "magnetic_order": "antiferromagnetic"}, "notes_on_the_results": {"notes": ["The conductivity would be 19% higher without four-phonon scattering, and 1% lower in the relaxation-time approximation.", "Our own correction for the longest sound waves, which phono3py's mesh samples poorly, gives 10% of the conductivity.", "The grains' walls are taken to scatter every phonon. The conductivity in grains includes 0.11 W/(m K) of tunnelling, which was calculated again with the walls' scattering added to the modes' widths. The values by axis within one grain include tunnelling.", "Tunnelling isn't calculated again for the mean values without four-phonon scattering and with one isotope of each element, but is held at 0.11 W/(m K).", "By the fitted force constants, the lowest optical mode at Γ is 42 cm⁻¹, moving the atoms mostly along a, with 79% of its kinetic energy on Te and 21% on Mn (19% on Mn2); and the lowest mode of the waves that double the cell, at the zone-boundary point q = (0, 0, 1), is 22 cm⁻¹, moving the atoms mostly along a, with 75% of its kinetic energy on Te and 25% on Mn (17% on Mn2). Under 40 cm⁻¹ the fit can be off by tens of cm⁻¹, and can hide a weak instability. A mode can be low because its atoms are heavy, so these shares needn't show which atom is held most loosely.", "A separate calculation of its harmonic spectrum, by frozen waves, found no imaginary mode at its own wavevectors."]}, "run_times": {"this_property": ["Drawing of randomly displaced supercells: 2 s on 4 vCPUs (Intel Xeon).", "r²SCAN+rVV10 single point, 82 runs (spin-polarised): from 26 s (54 atoms, 4 k-points) to 5.0 min (90 atoms, 9 k-points) on 16 vCPUs (Intel Xeon), summing to 1.7 h.", "PBEsol+U single point (18 atoms, 24 k-points, spin-polarised): 36 s on 4 vCPUs (Intel Xeon).", "PBEsol+U single point (18 atoms, 81 k-points, spin-polarised): 24 s on 16 vCPUs (Intel Xeon).", "PBEsol+U relaxation (18 atoms, 24 k-points, spin-polarised, 5 steps): 19 s on 16 vCPUs (Intel Xeon).", "PBEsol+U single point with band energies, 3 runs (18 atoms, 81 k-points, spin-polarised): from 37 s (bands at 16 k-points) to 79 s (bands at 60 k-points) on 16 vCPUs (Intel Xeon), summing to 2.9 min.", "PBEsol+U DFPT permittivity and Born charges with their ground state (18 atoms, 45 k-points, further k-points of its own for the field's response, spin-polarised): 3.4 min on 16 vCPUs (Intel Xeon).", "phono3py and FourPhonon, phonon Boltzmann transport with three-phonon scattering and randomly sampled four-phonon processes, after a fit of force constants to given forces (18 atoms, 450 three-phonon q-points): 5.1 min on 16 vCPUs (AMD EPYC).", "Together these used 31 vCPU-hours."]}}